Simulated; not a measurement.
{"formula": "CoPd2Pt9", "space_group": "P4/mmm", "property": "altermagnetism and spin splitting", "method": {"name": "r²SCAN", "program": "dft", "known_error": "Its classing of a given order agreed with a second analysis for all 137 antiferromagnets in our tests, so it is as sure as the calculated order and structure."}, "notes": ["The values leave out spin–orbit coupling.", "The remaining notes are on the crystal's structure and ground state.", "r²SCAN puts the magnetic metals Cr, Fe and Co too low in energy beside many of their compounds, so one that has been made can seem unstable, most of all where that element is among its competing phases.", "r²SCAN can give a metal moments that are too large, or that the real one lacks, and can choose the wrong order."], "values": {"is_altermagnet": false, "largest_spin_moment_within_a_sphere_μB": 2.34}, "structure": {"cell": {"a": 3.898, "c": 11.8}, "sites": [["Co", "1a", 0, 0, 0], ["Pd", "2g", 0, 0, 0.3317], ["Pt", "1c", 0.5, 0.5, 0], ["Pt", "2e", 0, 0.5, 0.5], ["Pt", "2h", 0.5, 0.5, 0.3295], ["Pt", "4i", 0, 0.5, 0.1607]], "relaxed_in": "r²SCAN", "starting_structure": "a calculated one from the Alexandria database"}, "ground_state": {"method": "r²SCAN", "program": "dft", "energy_above_hull_meV_per_atom": 1, "magnetic_order": "antiferromagnetic"}, "notes_on_the_results": {"notes": ["In the calculated order, spins are parallel out to 11.69 Å, and opposed in all of the Co–Co pairs at 11.80 Å and in none at 12.33 Å. The real crystal's pattern can be another.", "It isn't an altermagnet, since a translation takes one spin's atoms to the other's, which makes the two spins' bands the same at every k-point. None of the orders that were searched is one."]}}